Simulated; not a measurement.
{"material": "amorphous Si₀.₈Ta₀.₂O₁.₈N₀.₂ on GaN", "family": "amorphous insulators on GaN and silicon carbide", "design": {"channel": "GaN", "host": "Si", "guest": "Ta", "share": 0.2, "nitrogen": 0.1}, "what": "one cell of amorphous Si₀.₈Ta₀.₂O₁.₈N₀.₂", "formula": "Ta8N8O72Si32", "method": "Quenched from the melt with the learned potential PET-MAD, which also gave the vibrations, and relaxed with its cell in r²SCAN (our DFT code). The gap with vibrations is from one snapshot, so its difference from the gap at rest is noisy. A gap is at Γ. It passes over one filled level for every 20 anions, and up to as many empty ones that are spread over fewer than ten atoms. The optical permittivity is from r²SCAN in VASP.", "check_against_measurements": {"summary": "Barriers for holes were compared with 18 photoemission values from three groups, mostly of simple oxides on GaN. A change of insulator within one group's values was 0.63 eV off, against 1.03 eV for predicting no change, but among the metal oxides alone it was hardly better than predicting no change. Barriers for electrons failed the same check (1.6 eV off, no better than no change), and oxynitrides, the interface's own dipole and the other properties are unchecked.", "properties": {"barrier for holes": {"bar": "missed, with an error in a change of 0.63 eV, where 0.5 was allowed and predicting no change gives 1.03", "least_change_taken_as_resolved": "0.65 eV"}}, "failed": {"barrier for electrons": "an error in a change of 1.63 eV, against a bar of 0.50 and 1.60 for predicting no change"}}, "known_limit": "Against 12 measured cases on GaN and SiC, ten of this method's conduction edges were within about 0.8 eV, as often high as low. MgO's was about 3 eV too low, and that of an oxide of Al and Ti 1.5 eV too high. So a change in the barrier for electrons between insulators was no better than predicting none.", "caveats": ["By our own rule, a cell is partly crystallised if its cations' strongest Bragg peak is over half a perfect crystal's. Glassy ones have 0.15 to 0.4 of it, and some lie between.", "The hybrid's gaps of these glasses can miss those of real films by about 2 eV either way. Silica's is 9.9 eV against a measured 8.9 (Afanas'ev and Stesmans, 2000), and MgO's barriers on GaN are 2.3 eV for holes and 0.1 for electrons, against a measured 1.2 and 2.8 (Supardan and colleagues, 2019)."], "quench_ps": 13.8, "partly_crystallised": false, "density_g_cm3": 3.345, "optical_permittivity_zz": 2.544, "gap_ev": {"r2scan": 4.367, "hse06": 5.436, "dielectric_dependent_pbe0": 7.537, "dielectric_dependent_pbe0_with_vibrations": 7.344}, "cations": {"Si": {"anions_around": 3.969, "median_bond_angstrom": 1.629}, "Ta": {"anions_around": 5.25, "median_bond_angstrom": 1.944}}, "largest_force_left_ev_angstrom": 0.049, "structure_from_learned_potential": {"lattice_angstrom": [[12.152, 0.0, 0.0], [0.0, 12.152, 0.0], [0.0, 0.0, 12.152]], "sites_fractional": [["Si", 0.9285, 0.3206, 0.6316], ["N", 0.7188, 0.062, 0.2333], ["Si", 0.6353, 0.5431, 0.3601], ["O", 0.4136, 0.3757, 0.5897], ["O", 0.5863, 0.8561, 0.6792], ["O", 0.3722, 0.675, 0.8628], ["O", 0.0856, 0.4763, 0.133], ["Si", 0.1404, 0.4554, 0.2518], ["O", 0.4341, 0.5629, 0.6294], ["Si", 0.7982, 0.1359, 0.3296], ["O", 0.0167, 0.4058, 0.6829], ["O", 0.9308, 0.3296, 0.4993], ["O", 0.3176, 0.0421, 0.9323], ["N", 0.4031, 0.7549, 0.0784], ["Ta", 0.5974, 0.815, 0.3386], ["O", 0.4179, 0.0545, 0.7396], ["O", 0.6092, 0.6593, 0.2991], ["O", 0.9598, 0.6033, 0.0118], ["O", 0.0726, 0.0368, 0.5494], ["O", 0.7388, 0.9372, 0.5432], ["O", 0.0519, 0.1854, 0.3889], ["O", 0.3599, 0.5422, 0.1316], ["O", 0.8247, 0.5411, 0.6362], ["O", 0.6808, 0.4466, 0.2816], ["O", 0.5514, 0.6221, 0.9622], ["Si", 0.4671, 0.8592, 0.1467], ["Ta", 0.7689, 0.3542, 0.1862], ["O", 0.5189, 0.8327, 0.9101], ["Si", 0.7192, 0.9683, 0.1299], ["Si", 0.8109, 0.6257, 0.5352], ["Ta", 0.3716, 0.327, 0.897], ["O", 0.9549, 0.7307, 0.8188], ["Ta", 0.9653, 0.2289, 0.0128], ["O", 0.3513, 0.44, 0.7976], ["O", 0.9477, 0.0737, 0.0539], ["O", 0.0064, 0.1862, 0.8683], ["Si", 0.3436, 0.4669, 0.6644], ["Si", 0.9007, 0.8425, 0.8587], ["O", 0.121, 0.7418, 0.485], ["O", 0.4595, 0.3541, 0.1731], ["O", 0.0497, 0.4003, 0.3348], ["Si", 0.0288, 0.0574, 0.4232], ["Si", 0.5082, 0.4704, 0.5598], ["O", 0.8359, 0.9016, 0.1278], ["Ta", 0.6191, 0.4867, 0.9373], ["O", 0.7078, 0.4871, 0.8121], ["N", 0.8591, 0.2614, 0.2977], ["O", 0.5635, 0.9724, 0.369], ["Si", 0.998, 0.7497, 0.4331], ["O", 0.1795, 0.7745, 0.862], ["Si", 0.6052, 0.0857, 0.3179], ["O", 0.0577, 0.9146, 0.1481], ["O", 0.1953, 0.0409, 0.7352], ["O", 0.6086, 0.0328, 0.8293], ["Si", 0.3626, 0.0802, 0.0528], ["Si", 0.2889, 0.7535, 0.7914], ["Si", 0.0994, 0.5085, 0.7046], ["Ta", 0.0721, 0.6646, 0.913], ["Si", 0.1022, 0.8681, 0.2629], ["Si", 0.093, 0.982, 0.6692], ["N", 0.8858, 0.0453, 0.3985], ["O", 0.3055, 0.2142, 0.8182], ["Si", 0.6697, 0.8289, 0.5804], ["Si", 0.3445, 0.4135, 0.1464], ["Si", 0.5177, 0.2361, 0.154], ["O", 0.0604, 0.6227, 0.6438], ["O", 0.6824, 0.161, 0.4007], ["O", 0.8055, 0.3403, 0.682], ["O", 0.5832, 0.7834, 0.4874], ["O", 0.529, 0.4985, 0.432], ["O", 0.8116, 0.1097, 0.8315], ["O", 0.9477, 0.1931, 0.6661], ["N", 0.7792, 0.8881, 0.8408], ["O", 0.6091, 0.8806, 0.1538], ["O", 0.4524, 0.8193, 0.273], ["O", 0.706, 0.0248, 0.0107], ["O", 0.0839, 0.2428, 0.1132], ["O", 0.2149, 0.4731, 0.6405], ["O", 0.9218, 0.6461, 0.4651], ["Si", 0.8256, 0.9237, 0.4402], ["O", 0.0162, 0.7728, 0.304], ["O", 0.172, 0.6701, 0.0519], ["Ta", 0.5033, 0.9269, 0.7845], ["Ta", 0.2679, 0.6759, 0.1624], ["O", 0.1035, 0.8507, 0.663], ["O", 0.7274, 0.5703, 0.4508], ["O", 0.8279, 0.2609, 0.0658], ["O", 0.101, 0.9709, 0.3493], ["O", 0.2187, 0.8063, 0.2392], ["O", 0.5219, 0.3654, 0.9259], ["O", 0.5044, 0.1514, 0.2569], ["O", 0.7546, 0.8516, 0.3501], ["O", 0.984, 0.0006, 0.7486], ["O", 0.7586, 0.7323, 0.5964], ["O", 0.7, 0.4568, 0.0531], ["O", 0.6234, 0.4438, 0.6205], ["O", 0.8801, 0.4595, 0.1612], ["Si", 0.9323, 0.1226, 0.7775], ["Si", 0.213, 0.2631, 0.1254], ["O", 0.4149, 0.9771, 0.1151], ["N", 0.2425, 0.3582, 0.2283], ["O", 0.2566, 0.7039, 0.6701], ["N", 0.2886, 0.3437, 0.0277], ["Si", 0.9522, 0.9443, 0.0756], ["O", 0.1998, 0.5748, 0.2742], ["Si", 0.9718, 0.4839, 0.0664], ["Si", 0.3038, 0.0791, 0.8015], ["Si", 0.9751, 0.2965, 0.3772], ["Si", 0.7312, 0.0105, 0.8786], ["N", 0.1147, 0.544, 0.8372], ["O", 0.2675, 0.1403, 0.1255], ["O", 0.9766, 0.8766, 0.9622], ["O", 0.6438, 0.2652, 0.1451], ["O", 0.9756, 0.3844, 0.9776], ["Si", 0.4577, 0.7205, 0.9551], ["O", 0.3571, 0.8638, 0.7673], ["O", 0.9319, 0.855, 0.4835], ["Si", 0.1366, 0.7291, 0.6169], ["Si", 0.7386, 0.4534, 0.6853], ["O", 0.4581, 0.178, 0.0426]]}, "structure_after_r2scan": {"lattice_angstrom": [[12.122, -0.161, 0.021], [-0.161, 12.02, -0.088], [0.021, -0.088, 12.303]], "sites_fractional": [["Si", 0.9194, 0.3207, 0.6283], ["N", 0.7201, 0.0622, 0.2358], ["Si", 0.6322, 0.5371, 0.3624], ["O", 0.4049, 0.373, 0.5922], ["O", 0.5893, 0.8589, 0.677], ["O", 0.3694, 0.6763, 0.8583], ["O", 0.0881, 0.4757, 0.1358], ["Si", 0.1448, 0.4563, 0.2519], ["O", 0.424, 0.5652, 0.6229], ["Si", 0.8011, 0.136, 0.3319], ["O", 0.004, 0.4069, 0.6885], ["O", 0.9329, 0.3317, 0.4988], ["O", 0.3224, 0.0389, 0.9313], ["N", 0.4069, 0.7539, 0.0712], ["Ta", 0.5951, 0.8114, 0.3379], ["O", 0.4249, 0.06, 0.7422], ["O", 0.6049, 0.6528, 0.3022], ["O", 0.9656, 0.6075, 0.0189], ["O", 0.0749, 0.0401, 0.5494], ["O", 0.7403, 0.9397, 0.5392], ["O", 0.0556, 0.1891, 0.3904], ["O", 0.366, 0.5439, 0.1353], ["O", 0.8198, 0.5445, 0.6369], ["O", 0.681, 0.4419, 0.2838], ["O", 0.5503, 0.6202, 0.9533], ["Si", 0.4688, 0.8577, 0.1446], ["Ta", 0.7719, 0.3529, 0.1878], ["O", 0.5226, 0.833, 0.9036], ["Si", 0.7204, 0.9694, 0.1313], ["Si", 0.8082, 0.6256, 0.5351], ["Ta", 0.3668, 0.3348, 0.8924], ["O", 0.951, 0.722, 0.8229], ["Ta", 0.9665, 0.229, 0.0078], ["O", 0.343, 0.4475, 0.7951], ["O", 0.9516, 0.0699, 0.043], ["O", 0.0102, 0.1958, 0.8621], ["Si", 0.3345, 0.4672, 0.6625], ["Si", 0.8961, 0.8314, 0.8682], ["O", 0.1203, 0.7407, 0.4864], ["O", 0.4617, 0.353, 0.1766], ["O", 0.0536, 0.4035, 0.3358], ["Si", 0.0321, 0.0597, 0.4244], ["Si", 0.5003, 0.4698, 0.5606], ["O", 0.8354, 0.9021, 0.1286], ["Ta", 0.6227, 0.4853, 0.9376], ["O", 0.7122, 0.4808, 0.8137], ["N", 0.8627, 0.2625, 0.2985], ["O", 0.5614, 0.9694, 0.3666], ["Si", 0.9987, 0.749, 0.4324], ["O", 0.1798, 0.7799, 0.8632], ["Si", 0.6062, 0.0853, 0.3199], ["O", 0.0561, 0.9188, 0.153], ["O", 0.2004, 0.0393, 0.7332], ["O", 0.6142, 0.0347, 0.8335], ["Si", 0.364, 0.077, 0.0531], ["Si", 0.2874, 0.7562, 0.7908], ["Si", 0.0924, 0.5088, 0.7056], ["Ta", 0.0741, 0.6665, 0.9151], ["Si", 0.104, 0.8698, 0.2631], ["Si", 0.0936, 0.9848, 0.6676], ["N", 0.8889, 0.0456, 0.3973], ["O", 0.3047, 0.2135, 0.8209], ["Si", 0.6688, 0.8308, 0.5766], ["Si", 0.3493, 0.4138, 0.148], ["Si", 0.5192, 0.2344, 0.1587], ["O", 0.0552, 0.6221, 0.6445], ["O", 0.6856, 0.1594, 0.4036], ["O", 0.7925, 0.3383, 0.6681], ["O", 0.5802, 0.7837, 0.4854], ["O", 0.5253, 0.4898, 0.4335], ["O", 0.8165, 0.1106, 0.8381], ["O", 0.9369, 0.1933, 0.6638], ["N", 0.7804, 0.8858, 0.848], ["O", 0.6095, 0.8804, 0.1535], ["O", 0.4513, 0.8105, 0.267], ["O", 0.7074, 0.0256, 0.0144], ["O", 0.085, 0.2429, 0.107], ["O", 0.2052, 0.4699, 0.64], ["O", 0.9196, 0.6446, 0.4646], ["Si", 0.8269, 0.9227, 0.4377], ["O", 0.0196, 0.7704, 0.3049], ["O", 0.1804, 0.6681, 0.0506], ["Ta", 0.5074, 0.9301, 0.7827], ["Ta", 0.2736, 0.6786, 0.1618], ["O", 0.099, 0.8517, 0.6621], ["O", 0.7234, 0.5671, 0.4529], ["O", 0.8319, 0.2583, 0.0694], ["O", 0.1048, 0.9729, 0.3512], ["O", 0.2205, 0.8116, 0.2348], ["O", 0.5181, 0.3662, 0.9203], ["O", 0.5066, 0.1522, 0.2624], ["O", 0.7532, 0.8489, 0.3489], ["O", 0.9869, 0.0063, 0.7466], ["O", 0.7565, 0.7349, 0.5926], ["O", 0.6996, 0.4542, 0.0539], ["O", 0.613, 0.4523, 0.6273], ["O", 0.8807, 0.4637, 0.1625], ["Si", 0.9338, 0.126, 0.776], ["Si", 0.2145, 0.2619, 0.1228], ["O", 0.4124, 0.9743, 0.1174], ["N", 0.2439, 0.3577, 0.2259], ["O", 0.2521, 0.7061, 0.671], ["N", 0.2933, 0.3444, 0.0285], ["Si", 0.9536, 0.9424, 0.0766], ["O", 0.2053, 0.5778, 0.2741], ["Si", 0.9751, 0.4865, 0.0702], ["Si", 0.3083, 0.0766, 0.8024], ["Si", 0.9779, 0.2987, 0.3781], ["Si", 0.7347, 0.0101, 0.8848], ["N", 0.1129, 0.546, 0.8365], ["O", 0.2662, 0.1378, 0.1211], ["O", 0.9768, 0.8642, 0.969], ["O", 0.6463, 0.262, 0.1457], ["O", 0.9761, 0.3872, 0.9799], ["Si", 0.4592, 0.7201, 0.9482], ["O", 0.3578, 0.868, 0.767], ["O", 0.9326, 0.8555, 0.4801], ["Si", 0.133, 0.7297, 0.6171], ["Si", 0.7325, 0.4544, 0.6845], ["O", 0.4631, 0.1731, 0.0491]]}, "run_times": ["r²SCAN and HSE06 on the channel's crystal in our DFT code (4 atoms): 11 s on 16 vCPUs (Intel Xeon).", "melt, quench and vibrations of the glass with PET-MAD, 6 runs (120 atoms): 2,368 to 2,620 s each on 4 vCPUs (AMD EPYC).", "r²SCAN relaxation of the glass in our DFT code, 6 runs (120 atoms): 159 to 442 s each on 16 vCPUs (AMD EPYC, Intel Xeon).", "levels of the glass in our DFT code, once with HSE06 and twice with dielectric-dependent PBE0, 6 runs (120 atoms): 275 to 693 s each on 16 vCPUs (AMD EPYC, Intel Xeon).", "melt and quench of the insulator on the channel with PET-MAD, 10 runs (296 atoms): 1,007 to 1,860 s each on 16 vCPUs (AMD EPYC, Intel Xeon).", "r²SCAN relaxation of the stack in our DFT code, 10 runs (386 atoms): 314 to 884 s each on 16 vCPUs (AMD EPYC, Intel Xeon)."]}